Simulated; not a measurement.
{"title": "Cl• breaking the last Si–Si back bond of (*Si)SiCl₃, on Si(100)-(2×1), with one Cl on each dimer atom (after 2 Cl₂)", "sort": "a radical's attack on the last back bond", "process": "chemical etching, by neutral molecules or atoms in a vacuum, with no ions, light or solvent", "equation": "(*Si)SiCl₃ + Cl(g) → *Si• + SiCl₄(g)", "notation": "A star marks an atom that is bound to the rest of the solid, a dot a dangling bond, and (g) one molecule or atom in the gas.", "surface": "Si(100)-(2×1), with one Cl on each dimer atom. The surface had already been through (*Si)₂(*SiCl)SiCl + Cl₂(g) → (*Si)₂SiCl₂ + *SiCl₂. Then came (*Si)₂SiCl₂ + Cl₂(g) → (*Si)SiCl₃ + *SiCl. Each earlier step gave the lowest such product that a search found, whatever its barrier.", "molecules": ["Cl, chlorine atom"], "series": [{"series": "A radical breaks one of a surface atom's bonds (the surface: Si(100)-(2×1), with one Cl on each dimer atom; the site: 1; the bond: to *Si (a back bond); the atom's end groups: Cl₃; the atom's bonds to the solid: 1; the atom that the radical attacks: the reacting one; the earlier steps: 2 × Cl₂)", "what_changes": "the etchant", "here": "Cl"}, {"series": "A radical breaks one of a surface atom's bonds (the etchant: Cl; the surface: Si(100)-(2×1), with one Cl on each dimer atom; the site: 1; the bond: to *Si (a back bond); the atom's end groups: Cl₃; the atom's bonds to the solid: 1; the atom that the radical attacks: the reacting one; the earlier steps: 2 × Cl₂)", "what_changes": "the reacting element", "here": "Si"}, {"series": "A radical breaks one of a surface atom's bonds (the etchant: Cl; the surface: Si(100)-(2×1), with one Cl on each dimer atom; the site: 1; the atom's end groups: Cl₃; the atom's bonds to the solid: 1; the atom that the radical attacks: the reacting one; the earlier steps: 2 × Cl₂; the kind of bond: one to the solid)", "what_changes": "the atom's replaced neighbours", "here": "none, bond to *Si (a back bond)"}, {"series": "A radical breaks one of a surface atom's bonds (the etchant: Cl; the atom's end groups: Cl₃; the atom's bonds to the solid: 1; the atom that the radical attacks: the reacting one; the earlier steps: 2 × Cl₂; the kind of bond: one to the solid)", "what_changes": "the surface and its site", "here": "Si(100)-(2×1), with one Cl on each dimer atom; site 1; (*Si)SiCl₃; bond to *Si (a back bond)"}, {"series": "A radical breaks one of a surface atom's bonds (the etchant: Cl; the surface: Si(100)-(2×1), with one Cl on each dimer atom; the site: 1; the atom's end groups at first: Cl; the atom that the radical attacks: the reacting one; the kind of bond: one to the solid; the earlier steps' gas: Cl₂)", "what_changes": "the number of earlier steps on that atom, and where an atom has unlike bonds the one that breaks", "here": "2, (*Si)SiCl₃, bond to *Si (a back bond)"}, {"series": "A radical breaks one of a surface atom's bonds (the etchant: X; the surface: Si(100)-(2×1), with one X on each dimer atom; the site: 1; the bond: to *Si (a back bond); the atom's end groups: X₃; the atom's bonds to the solid: 1; the atom that the radical attacks: the reacting one; the earlier steps: 2 × X₂)", "what_changes": "the halogen X", "here": "Cl"}], "method": {"slab": "The slab was cut from the bulk crystal, with 7 atomic layers and an H-capped back. The lowest 2 layers and their H are held. For this record DFT relaxed all but the 32 held atoms of the slab's 84 (Si₅₆H₁₆Cl₁₂), in a periodic cell of 10.87 by 10.87 Å at 90° (1.18 nm²) that is 27.5 Å high.", "dft": "Plane-wave PAW DFT in our DFT code, with a cutoff of 510 eV (around which the plane waves fade out), a 2×2 mesh of k-points shifted from Γ by 0.5 and 0.5 of a step, Gaussian smearing of 0.01 eV and a dipole correction. Each gas is one molecule in a box, at the same cutoff. Structures were converged on r²SCAN+rVV10's own forces, to 0.03 eV/Å unless a doubt says otherwise, by our optimiser, in which a learned potential only chooses the next point. Each energy is then a single point with a search for lower electronic states, magnetic ones included. The values in HSE06-D3(BJ), rev-vdW-DF2 and RPBE are such single points on r²SCAN+rVV10's structures, and not those methods' own minima or saddles. RPBE has no dispersion term, so can put a state that dispersion binds, as it does a large adsorbed molecule, far too high. VASP 6.6.1 repeated r²SCAN+rVV10's single points, with its own PAW datasets and a cutoff of 600 eV.", "search": "Paths were searched with the potential PET-MAD (PET-MAD-S 1.6, learned from r²SCAN without spin), with D3(BJ) added. From 1 choice of reacting atoms it relaxed 95 poses with the bonds half made, tried to climb from 1 of them to saddles, and drove the bonds from 10 other starts, and found 9 paths, repeats included. The lowest paths, if any, were then tried in DFT. Each saddle has a negative curvature in DFT, and was followed down on both sides. A lower path, or another reaction altogether, may exist. Any barrier between the gas and the path's start wasn't searched for in DFT. Beside those counts, a second search from 21 new starts, with another learned potential, offered DFT two further paths. Paths that begin after some other reaction were refused. The lowest product was also sought by a second search, from new starts. DFT's best path from those searches strayed from the named mechanism, with its top at -0.01 eV from the reactants apart in r²SCAN+rVV10. In a further try DFT led the etchant to the bond along 5 open lines, which PET-MAD had helped to choose. On a line, one of the etchant's atoms was held near points 0.2 Å apart while the rest relaxed roughly, and was then let go. Saddles were sought freely from the humps of any line that ended as asked. Of 5 starts, 5 gave the step's new bonds with no other change, and none took the etchant to another atom or bond. The path that is given came from that try.", "clusters": "A value “on a cluster” is the slab's in HSE06-D3(BJ), plus the named method's less HSE06-D3(BJ)'s on H9Cl4Si5, which is cut from each structure around the reacting atoms, with H on its 9 cut bonds. A gas is its own cluster. Those runs are our DFT code's, all-electron and scalar-relativistic, with the functionals in x2c-TZVPPall with added diffuse functions, and with no counterpoise correction. CCSD(T) is on restricted Hartree–Fock orbitals, with a frozen core and frozen natural orbitals, in x2c-TZVPPall, and MP2 adds the step to x2c-QZVPPall with diffuse functions, without extrapolating. Whatever the cluster leaves out, such as most of a molecule's binding by dispersion, stays the hybrid's. As a test of the cut, the change from r²SCAN+rVV10 to HSE06-D3(BJ) in the barrier differs by 0.07 eV between cluster and slab, or 16% of that value.", "zero_point_terms": "They are harmonic, from the vibrations of 9 atoms at and around the reacting bonds, with all the others held.", "warnings": "The optimiser's points go through the program's interface for dynamics, which can warn of a trajectory's energy whenever the search jumps to an unrelated structure. A real change of electronic state at a given structure shows against its single point, and is then listed as a doubt."}, "known_errors": ["For five abstractions of H from silanes and germane by H or Br atoms in the gas, whose measured activation energies are 0.03 to 0.22 eV, r²SCAN+rVV10 and HSE06-D3(BJ) gave no barrier, and CCSD(T) on r²SCAN+rVV10's paths was 67% too low, so all missed our mark. The highest step of one atom's removal didn't predict the measured activation energies of eight whole etches of Si and SiO₂, and missed our mark. Three of those, all by halogens or their atoms, had a stage for which no path to a stable product was found, and the other five were off by 0.8 eV on average (about 80%).", "In a random 44 steps with a whole barrier, a harder search from another seed moved that by a mean 0.04 eV (3%), and lowered no highest saddle by over 0.05 eV, but in two it found only a barrier 0.3 or 0.5 eV (5 or 48%) higher. Of eight with a partial or stray path, it lowered one by 1.05 eV (75% of those barriers' mean). Of 11 with no barrier, it gave a saddle in one. ", "Energies are electronic ones, extrapolated to no smearing, with no zero-point, thermal or entropy terms and no spin–orbit coupling. They hold for this slab and coverage, and the slab's size wasn't varied for this case.", "A surface that earlier steps prepared may not be in its lowest form. ", "The earlier steps leave the group in a pit, where its neighbours' new atoms can press on it, and its leaving relieves that strain. ", "A radical's barrier depends on the side from which it comes, and even a harder search can miss the best side. "], "doubts": ["Semilocal DFT spreads an unpaired electron too widely, which usually lowers a radical's barriers, and can remove them.", "Spin–orbit coupling is left out. It lowers a free halogen atom more than a bound one, so energies from the gas are too low, slightly for Cl and most for I.", "Some of these results are doubtful; see the notes after them."], "reacting_bonds": {"mechanism_searched": "The radical binds to the reacting Si atom, and the bond parts. An attack on the bond's other atom is another step.", "site_and_mechanism": "directly", "bonds_to_form": ["Si49–Cl85"], "bonds_to_break": ["Si49–Si41"]}, "outcome": "One saddle was found on the path. A free etchant may well be drawn to another atom first.", "values": [{"quantity": "barrier", "definition": "The energy of the saddle less that of the adsorbed complex. The path itself starts 0.03 eV above the latter, and no barrier between those two was calculated.", "eV": {"r²SCAN+rVV10": 0.44, "CCSD(T) on a cluster": 0.62, "HSE06-D3(BJ)": 0.62, "rev-vdW-DF2": 0.34, "RPBE": 0.48, "ωB97M-V on a cluster": 0.63, "r²SCAN+rVV10 in VASP": 0.45}, "agreement": "The slab's 3 methods with dispersion span 0.28 eV, or 64% of r²SCAN+rVV10's value.", "zero_point_term_to_add_eV": {"r²SCAN+rVV10": -0.01}}, {"quantity": "saddle's energy from the gas", "definition": "The energy of the saddle less that of the reactants apart. It's negative where the saddle lies below the gas's level.", "eV": {"r²SCAN+rVV10": 0.06, "CCSD(T) on a cluster": 0.48, "HSE06-D3(BJ)": 0.32, "rev-vdW-DF2": -0.14, "RPBE": 0.33, "ωB97M-V on a cluster": 0.41, "r²SCAN+rVV10 in VASP": 0.08}, "agreement": "The slab's 3 methods with dispersion disagree on the sign, and span 0.46 eV. RPBE, without dispersion, has the same sign as r²SCAN+rVV10.", "zero_point_term_to_add_eV": {"r²SCAN+rVV10": 0.0}}, {"quantity": "reverse barrier", "definition": "The energy of the saddle less that of the path's end.", "eV": {"r²SCAN+rVV10": 4.87, "CCSD(T) on a cluster": null, "HSE06-D3(BJ)": 4.93, "rev-vdW-DF2": 4.44, "RPBE": 6.09, "ωB97M-V on a cluster": null, "r²SCAN+rVV10 in VASP": 4.87}, "agreement": "The slab's 3 methods with dispersion span 0.49 eV, or 10% of r²SCAN+rVV10's value.", "zero_point_term_to_add_eV": {"r²SCAN+rVV10": -0.03}}, {"quantity": "adsorption energy", "definition": "The energy of the adsorbed complex less that of the reactants apart. It's negative where the gas binds, before it reacts. Only places near the reacting sites were searched.", "eV": {"r²SCAN+rVV10": -0.38, "CCSD(T) on a cluster": -0.14, "HSE06-D3(BJ)": -0.3, "rev-vdW-DF2": -0.48, "RPBE": -0.14, "ωB97M-V on a cluster": -0.22, "r²SCAN+rVV10 in VASP": -0.37}, "agreement": "The slab's 3 methods with dispersion agree on the sign, and span 0.18 eV, or 47% of r²SCAN+rVV10's value. RPBE, without dispersion, has the same sign as r²SCAN+rVV10.", "zero_point_term_to_add_eV": {"r²SCAN+rVV10": 0.01}}, {"quantity": "reaction energy", "definition": "The energy of the products apart less that of the reactants apart. It's negative where the step releases energy. The surface after was relaxed from this path's end, and may not be in its lowest form.", "eV": {"r²SCAN+rVV10": -4.49, "CCSD(T) on a cluster": null, "HSE06-D3(BJ)": -4.2, "rev-vdW-DF2": -4.28, "RPBE": -5.95, "ωB97M-V on a cluster": null, "r²SCAN+rVV10 in VASP": -4.46}, "agreement": "The slab's 3 methods with dispersion agree on the sign, and span 0.29 eV, or 6% of r²SCAN+rVV10's value. RPBE, without dispersion, has the same sign as r²SCAN+rVV10.", "zero_point_term_to_add_eV": {"r²SCAN+rVV10": 0.02}}, {"quantity": "reaction energy before anything leaves", "definition": "The energy of the path's end less that of the reactants apart.", "eV": {"r²SCAN+rVV10": -4.81, "CCSD(T) on a cluster": null, "HSE06-D3(BJ)": -4.61, "rev-vdW-DF2": -4.58, "RPBE": -5.76, "ωB97M-V on a cluster": null, "r²SCAN+rVV10 in VASP": -4.8}, "agreement": "The slab's 3 methods with dispersion agree on the sign, and span 0.23 eV, or 5% of r²SCAN+rVV10's value. RPBE, without dispersion, has the same sign as r²SCAN+rVV10.", "zero_point_term_to_add_eV": {"r²SCAN+rVV10": 0.03}}, {"quantity": "desorption energy of what leaves", "definition": "The energy of the products apart less that of the path's end. It includes the surface's relaxation afterwards, and no barrier to it was searched for.", "eV": {"r²SCAN+rVV10": 0.32, "CCSD(T) on a cluster": null, "HSE06-D3(BJ)": 0.41, "rev-vdW-DF2": 0.3, "RPBE": -0.19, "ωB97M-V on a cluster": null, "r²SCAN+rVV10 in VASP": 0.34}, "agreement": "The slab's 3 methods with dispersion agree on the sign, and span 0.11 eV, or 34% of r²SCAN+rVV10's value. RPBE, without dispersion, has the opposite sign to r²SCAN+rVV10.", "zero_point_term_to_add_eV": {"r²SCAN+rVV10": -0.01}}], "rate_constants": {"about": "log₁₀ of rates in s⁻¹ over one saddle at one site, by harmonic transition-state theory. Each takes its method's energies, and r²SCAN+rVV10's quantum vibrations of the atoms that the zero-point terms cover, with those under 50 cm⁻¹ raised to that. The spread is that of the methods with dispersion. It isn't the whole error, since tunnelling, other paths, anharmonic motion and the other atoms' entropy are left out. None is given where a barrier is too low for the theory, or from a molecule that the method binds by under 3kT. They haven't been checked against measurements, and aren't rates of growth or etching.", "tables": [{"of": "From the gas over the saddle. It's for a free site and an ideal gas at 1 Torr, and holds while adsorbed molecules mostly desorb again. None is given where they would mostly fill the site.", "rates": [{"celsius": 25, "log10_per_second": {"r²SCAN+rVV10": 3.2, "CCSD(T) on a cluster": -4.0, "HSE06-D3(BJ)": -1.2, "rev-vdW-DF2": null, "RPBE": -1.5, "ωB97M-V on a cluster": -2.8}}, {"celsius": 250, "log10_per_second": {"r²SCAN+rVV10": 3.7, "CCSD(T) on a cluster": -0.4, "HSE06-D3(BJ)": 1.2, "rev-vdW-DF2": null, "RPBE": 1.0, "ωB97M-V on a cluster": 0.3}}, {"celsius": 600, "log10_per_second": {"r²SCAN+rVV10": 4.0, "CCSD(T) on a cluster": 1.5, "HSE06-D3(BJ)": 2.5, "rev-vdW-DF2": null, "RPBE": 2.4, "ωB97M-V on a cluster": 2.0}}]}, {"of": "From the adsorbed complex over the saddle. The molecule can desorb instead, so this doesn't rank gases by how readily they react.", "rates": [{"celsius": 25, "log10_per_second": {"r²SCAN+rVV10": 5.1, "CCSD(T) on a cluster": 2.0, "HSE06-D3(BJ)": 2.0, "rev-vdW-DF2": 6.8, "RPBE": 4.4, "ωB97M-V on a cluster": 1.8}, "spread_in_decades": 5.0}, {"celsius": 250, "log10_per_second": {"r²SCAN+rVV10": 8.2, "CCSD(T) on a cluster": null, "HSE06-D3(BJ)": 6.5, "rev-vdW-DF2": 9.2, "RPBE": null, "ωB97M-V on a cluster": 6.4}}, {"celsius": 600, "log10_per_second": {"r²SCAN+rVV10": 9.9, "CCSD(T) on a cluster": null, "HSE06-D3(BJ)": 8.9, "rev-vdW-DF2": 10.5, "RPBE": null, "ωB97M-V on a cluster": null}}]}, {"of": "Backwards from the path's end over the saddle. The molecule can desorb instead, so this doesn't rank gases by how readily they react.", "rates": [{"celsius": 25, "log10_per_second": {"r²SCAN+rVV10": -69.9, "HSE06-D3(BJ)": -70.9, "rev-vdW-DF2": -62.6, "RPBE": null}, "spread_in_decades": 8.3}, {"celsius": 250, "log10_per_second": {"r²SCAN+rVV10": -34.7, "HSE06-D3(BJ)": -35.3, "rev-vdW-DF2": -30.6, "RPBE": null}, "spread_in_decades": 4.7}, {"celsius": 600, "log10_per_second": {"r²SCAN+rVV10": -16.0, "HSE06-D3(BJ)": -16.3, "rev-vdW-DF2": -13.5, "RPBE": null}, "spread_in_decades": 2.8}]}]}, "notes": ["A separate search over sites and conformers found no product of this equation alone that lies more than 0.05 eV below this path's.", "CCSD(T) on a cluster gave no energy for the path's end and the surface after the step. A closed shell or a doublet on the cluster can't stand for the slab's spin.", "ωB97M-V on a cluster gave no energy for the path's end and the surface after the step. A closed shell or a doublet on the cluster can't stand for the slab's spin."], "states": {"about": "All of these are r²SCAN+rVV10's, unless a key names another method. An atom's number is its place in the cell, and a bonded neighbour is any atom within about 1.3 times the sum of the covalent radii, which at a saddle can be a mere contact. Energies count from the surface before the step, with any arriving gas far away. An imaginary wavenumber is from DFT's curvature along a direction that the optimiser's model gave, so its size is a lower limit. Bader's charges are left out where their basins were doubtful, and on a slab with covalent bonds between like atoms, where their signs can mislead. Löwdin's are on another scale, and are too positive by the electrons that their orbitals miss, as their mean shows. Atoms' moments are Hirshfeld's. A slab's gap and edges are those of the whole thin slab at its k-points, surface states and underside included, so they aren't the material's own. Those points omit Γ, so they can overstate even the slab's gap, and serve only to compare states. Where a molecule has no bound empty level, its LUMO is a state of its box. The dipole is the whole cell's, and is positive where its positive end is on top.", "in_order": [{"state": "the surface before the step", "is": "a minimum", "lengths_Å": {"Si49–Si41": 2.48}, "bonded_neighbours_Å": {"Si41": "Si50 2.38, Si37 2.43, Si34 2.46, Si49 2.48", "Si49": "Cl73 2.06, Cl81 2.07, Cl83 2.07, Si41 2.48"}, "loewdin_charges_e": {"Si41": 0.02, "Si49": 0.86, "mean of all atoms": 0.05}, "gap_eV": {"r²SCAN+rVV10": 1.65, "HSE06-D3(BJ)": 2.11}, "band_edges_from_the_vacuum_eV": {"r²SCAN+rVV10": {"highest_filled": -6.33, "lowest_empty": -4.67}, "HSE06-D3(BJ)": {"highest_filled": -6.66, "lowest_empty": -4.55}}, "dipole_e_Å": -0.72}, {"state": "the arriving gas", "is": "an atom of Cl", "bonded_neighbours_Å": {"Cl85": "none"}, "loewdin_charges_e": {"Cl85": 0.01, "mean of all atoms": 0.01}, "moments_muB": {"molecule": 1.0, "Cl85": 1.0}}, {"state": "the adsorbed complex", "is": "a minimum off the path, the lowest that was found with the gas whole, which may lie at another site", "energy_eV": -0.38, "lengths_Å": {"Cl85–Cl83": 2.69, "Cl85–Cl82": 3.51}, "bonded_neighbours_Å": {"Cl82": "Si52 2.09", "Cl83": "Si49 2.12", "Cl85": "none"}, "loewdin_charges_e": {"Cl82": -0.15, "Cl83": -0.09, "Cl85": -0.19, "mean of all atoms": 0.04}, "moments_muB": {"cell": 1.0, "Cl85": 0.76, "Cl83": 0.2}, "gap_eV": {"r²SCAN+rVV10": 0.63, "HSE06-D3(BJ)": 1.32}, "dipole_e_Å": -0.99}, {"state": "the path's start", "is": "a minimum", "energy_eV": -0.35, "lengths_Å": {"Si49–Cl85": 4.26, "Si49–Si41": 2.48}}, {"state": "the saddle", "is": "a saddle", "energy_eV": 0.06, "lengths_Å": {"Si49–Cl85": 2.92, "Si49–Si41": 2.6}, "angles_deg": {"Si41–Si49–Cl85": 137}, "imaginary_wavenumber_per_cm": 250, "bonded_neighbours_Å": {"Si41": "Si50 2.39, Si37 2.42, Si34 2.46, Si49 2.60", "Si49": "Cl83 2.04, Cl73 2.06, Cl81 2.06, Si41 2.60", "Cl85": "none"}, "loewdin_charges_e": {"Si41": 0.02, "Si49": 0.93, "Cl85": -0.33, "mean of all atoms": 0.05}, "moments_muB": {"cell": 1.0, "Cl85": 0.48}, "gap_eV": {"r²SCAN+rVV10": 0.19, "HSE06-D3(BJ)": 0.39}, "dipole_e_Å": -1.13}, {"state": "the path's end", "is": "a minimum", "energy_eV": -4.81, "lengths_Å": {"Si49–Cl85": 2.02, "Si49–Si41": 6.65}, "bonded_neighbours_Å": {"Si41": "Si37 2.31, Si50 2.32, Si34 2.34", "Si49": "Cl81 2.02, Cl85 2.02, Cl83 2.02, Cl73 2.03", "Cl85": "Si49 2.02"}, "loewdin_charges_e": {"Si41": 0.02, "Si49": 1.17, "Cl85": -0.2, "mean of all atoms": 0.05}, "moments_muB": {"cell": 1.0, "Si41": 0.51}, "gap_eV": {"r²SCAN+rVV10": 0.91, "HSE06-D3(BJ)": 1.25}, "dipole_e_Å": -0.64}, {"state": "the surface after the step", "is": "a minimum", "bonded_neighbours_Å": {"Si41": "Si37 2.31, Si50 2.32, Si34 2.34"}, "loewdin_charges_e": {"Si41": 0.03, "mean of all atoms": 0.04}, "moments_muB": {"cell": 1.0, "Si41": 0.5}, "gap_eV": {"r²SCAN+rVV10": 0.9, "HSE06-D3(BJ)": 1.23}, "band_edges_from_the_vacuum_eV": {"r²SCAN+rVV10": {"highest_filled": -5.74, "lowest_empty": -4.84}, "HSE06-D3(BJ)": {"highest_filled": -5.97, "lowest_empty": -4.74}}, "dipole_e_Å": -0.64}, {"state": "the leaving gas", "is": "a molecule of SiCl₄", "lengths_Å": {"Si49–Cl85": 2.02}, "bonded_neighbours_Å": {"Si49": "Cl73 2.02, Cl85 2.02, Cl83 2.02, Cl81 2.02", "Cl85": "Si49 2.02"}, "loewdin_charges_e": {"Si49": 1.19, "Cl85": -0.2, "mean of all atoms": 0.08}, "homo_lumo_gap_eV": {"r²SCAN+rVV10": 7.08, "HSE06-D3(BJ)": 7.89}}]}, "structures": {"about": "Positions in Å of the reacting groups and the atoms that hold them, with the vacuum along +z. The minima and saddles are r²SCAN+rVV10's. The slab is periodic in its plane, so two bonded atoms may be printed a cell apart.", "the path's start": "Si34 2.79 8.09 12.63; Si37 5.38 5.46 12.46; Si41 4.24 6.80 14.13; Si49 3.64 6.38 16.49; Si50 6.25 7.74 14.97; Cl73 3.21 8.38 16.68; Cl81 5.41 5.84 17.41; Cl83 2.30 5.60 17.85; Cl85 5.44 8.98 19.34", "the saddle": "Si34 2.81 8.09 12.65; Si37 5.38 5.47 12.46; Si41 4.26 6.79 14.16; Si49 3.79 6.52 16.70; Si50 6.30 7.73 14.98; Cl73 3.13 8.45 16.45; Cl81 5.54 5.57 17.25; Cl83 2.36 5.65 17.87; Cl85 4.56 7.86 19.17", "the path's end": "Si34 2.74 8.16 12.44; Si37 5.44 5.41 12.26; Si41 4.23 6.81 13.65; Si49 3.57 4.85 19.97; Si50 5.95 7.62 14.98; Cl73 2.50 6.03 18.72; Cl81 5.54 5.10 19.62; Cl83 3.06 2.92 19.66; Cl85 3.16 5.35 21.88"}, "notes_on_the_results": {"doubts": ["The layer is crowded, with a Cl of the reacting atom 3.04 Å from another atom's, and the energies include that strain or its relief.", "The program warned of the electronic state or energy of the path's end (changed spin)."]}, "run_times": ["search for the lowest product with the learned potential PET-MAD and D3(BJ), 3 runs (82 to 85 atoms): 95 to 240 s each on 16 vCPUs (AMD EPYC, Intel Xeon).", "r²SCAN+rVV10 relaxation in our DFT code, with the learned potential PET-MAD choosing the steps, 14 runs (80 to 85 atoms): 18 to 485 s each on 16 vCPUs (AMD EPYC, Intel Xeon).", "r²SCAN+rVV10 single point in our DFT code, with a search for lower electronic states, 21 runs (80 to 85 atoms): 49 to 374 s each on 16 vCPUs (AMD EPYC, Intel Xeon).", "r²SCAN+rVV10 relaxation of a molecule in our DFT code, with the learned potential PET-MAD choosing the steps, 5 runs (1 to 5 atoms): 10 to 75 s each on 8 vCPUs (AMD EPYC, Intel Xeon).", "r²SCAN+rVV10 single point of a molecule in our DFT code, with a search for lower electronic states, 5 runs (1 to 5 atoms): 13 to 220 s each on 8 vCPUs (AMD EPYC, Intel Xeon).", "relaxations with the learned potential PET-MAD and D3(BJ) (84 atoms): 289 s on 8 vCPUs (AMD EPYC).", "search for the step's paths with the learned potential PET-MAD and D3(BJ) (85 atoms): 852 s on 16 vCPUs (Intel Xeon).", "starts for a second search with the learned potential PET-MAD and D3(BJ) (85 atoms): 120 s on 8 vCPUs (Intel Xeon).", "searches for saddles and their ends with a learned potential, and not DFT (85 atoms): 93 s on one shared H100.", "single points on a second search's paths with the learned potential PET-MAD and D3(BJ) (85 atoms): 139 s on 4 vCPUs (AMD EPYC).", "r²SCAN+rVV10 search for saddles and their ends in our DFT code, with the learned potential PET-MAD choosing the steps (85 atoms): 4,656 s on 16 vCPUs (AMD EPYC).", "first guesses at the step's saddles with the learned potential PET-MAD and D3(BJ) (85 atoms): 101 s on 16 vCPUs (Intel Xeon).", "relaxations with a learned potential, and not DFT (80 atoms): 10 s on one shared H100.", "checks of the proposed structures with the learned potential PET-MAD and D3(BJ) (85 atoms): 37 s on 8 vCPUs (AMD EPYC).", "rev-vdW-DF2 single point of a molecule in our DFT code, with a search for lower electronic states, 2 runs (1 to 5 atoms): 12 to 102 s each on 8 vCPUs (AMD EPYC).", "RPBE single point of a molecule in our DFT code, with a search for lower electronic states, 2 runs (1 to 5 atoms): 7 to 35 s each on 8 vCPUs (AMD EPYC).", "HSE06-D3(BJ) single point of a molecule in our DFT code, with a search for lower electronic states, 2 runs (1 to 5 atoms): 13 to 33 s each on 8 vCPUs (AMD EPYC).", "rev-vdW-DF2 single point in our DFT code, with a search for lower electronic states (84 atoms): 34 s on 16 vCPUs (AMD EPYC).", "RPBE single point in our DFT code, with a search for lower electronic states (84 atoms): 31 s on 16 vCPUs (AMD EPYC).", "HSE06-D3(BJ) single point in our DFT code, with a search for lower electronic states (84 atoms): 16 s on one H100.", "rev-vdW-DF2 single points on 5 structures in our DFT code, with a search for lower electronic states (85 atoms): 307 s on 16 vCPUs (AMD EPYC).", "RPBE single points on 5 structures in our DFT code, with a search for lower electronic states (85 atoms): 373 s on 16 vCPUs (AMD EPYC).", "HSE06-D3(BJ) single points on 5 structures in our DFT code, with a search for lower electronic states (85 atoms): 116 s on one H200.", "r²SCAN+rVV10 force constants by finite differences in our DFT code, 10 runs (80 to 85 atoms): 271 to 1,391 s each on 16 vCPUs (AMD EPYC, Intel Xeon).", "r²SCAN+rVV10 force constants by finite differences in our DFT code, 2 runs (1 to 5 atoms): 55 to 80 s each on 8 vCPUs (AMD EPYC).", "search for open lines to the bond with the learned potential PET-MAD and D3(BJ) (85 atoms): 505 s on 16 vCPUs (Intel Xeon).", "r²SCAN+rVV10 search for a direct attack in our DFT code, with the learned potential PET-MAD choosing the steps, 5 runs (85 atoms): 1,912 to 7,292 s each on 16 vCPUs (AMD EPYC, Intel Xeon).", "rev-vdW-DF2 single points on 4 structures in our DFT code, with a search for lower electronic states (85 atoms): 638 s on 16 vCPUs (Intel Xeon).", "RPBE single points on 4 structures in our DFT code, with a search for lower electronic states (85 atoms): 168 s on 16 vCPUs (AMD EPYC).", "HSE06-D3(BJ) single points on 4 structures in our DFT code, with a search for lower electronic states (85 atoms): 1,380 s on 16 vCPUs (Intel Xeon).", "single points of a molecule or a capped cluster in HSE06-D3(BJ), ωB97M-V, r²SCAN+rVV10, in a triple-zeta basis, in our DFT code, 5 runs (1 to 18 atoms): 4 to 268 s each on 8 vCPUs (AMD EPYC, Intel Xeon).", "CCSD(T) of a molecule or a capped cluster in a triple-zeta basis, with MP2 in a quadruple-zeta one, in our DFT code (17 atoms): 107 s on 16 vCPUs (Intel Xeon).", "CCSD(T) of a molecule or a capped cluster in a triple-zeta basis, with MP2 in a quadruple-zeta one, in our DFT code, 2 runs (1 to 5 atoms): 3 to 25 s each on 8 vCPUs (AMD EPYC, Intel Xeon).", "CCSD(T) of a molecule or a capped cluster in a triple-zeta basis, with MP2 in a quadruple-zeta one, in our DFT code, 2 runs (18 atoms): 951 to 3,105 s each on 32 vCPUs (Intel Xeon)."]}